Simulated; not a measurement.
{"formula": "MgSnTe2", "space_group": "R-3m", "property": "Seebeck coefficient against doping and temperature", "of": {"carriers": "holes"}, "method": {"name": "Boltzmann equation at a constant relaxation time, on r²SCAN's bands with spin–orbit coupling and without rVV10", "program": "The DFT code and BoltzTraP2 26.3.1", "known_error": "In our tests on six undoped semimetals at 300 K, it had the wrong sign in four, and missed the measured coefficients by 9 to 177 μV/K. In later tests with the DFT code on ScAs and WSi₂, whose bands overlap by over 1 eV, it had the right signs, and missed their small coefficients by up to 7 μV/K. Our only test on a doped crystal whose bands overlap by over 0.1 eV in r²SCAN was Cu₃SbSe₄, which is really a semiconductor, and there it missed measured coefficients by up to 340 μV/K."}, "notes": ["BoltzTraP2 interpolated the bands from 636 k-points that symmetry leaves distinct, and misses further points near the edges by about 1 meV.", "Each mass is that of one parabolic band with as many holes and the same conductivity or Seebeck coefficient. Those are of the holes alone, and count the undoped crystal's own among them.", "The values without an axis are for grains of all orientations side by side.", "While one sign of carrier conducts, the coefficient depends on how the relaxation time changes with energy, and not on its length. The second set of values has scattering in proportion to the density of states, which in doped crystals missed measurements by more, nearly always falling short, and sometimes had the wrong sign. Among undoped semimetals it had the measured sign in CoSi, NbP, NbAs, TaAs and ScAs, but on r²SCAN's bands not in Fe₂VAl.", "Doping only moves the Fermi level in the static crystal's bands, which is crude at 10²¹ per cm³. Phonon drag and polarons are left out, and whether the crystal can be so doped or so heated isn't calculated."], "caution": "Some of these results are doubtful; see the notes after them.", "values": {"net_doping_per_cm3": [1e+18, 1e+19, 1e+20, 1e+21], "seebeck_coefficient_microvolt_per_K": {"300 K": [-62, -47, 40, null], "600 K": [-92, -78, 51, null], "900 K": [-103, -93, 19, null]}, "seebeck_coefficient_with_scattering_by_density_of_states_microvolt_per_K": {"300 K": [18, 27, 19, null], "600 K": [27, 32, 35, null], "900 K": [23, 26, 35, null]}, "seebeck_coefficient_by_axis_microvolt_per_K": {"a": {"300 K": [-58, -42, 43, null], "600 K": [-79, -65, 59, null], "900 K": [-84, -74, 36, null]}, "c": {"300 K": [-69, -54, 34, null], "600 K": [-113, -100, 33, null], "900 K": [-135, -127, -18, null]}}, "conductivity_over_relaxation_time_1e18_per_ohm_m_s": {"300 K": [5.4, 5.0, 8.5, null], "600 K": [8.2, 7.9, 9.1, null], "900 K": [12, 12, 11, null]}, "conductivity_over_relaxation_time_by_axis_1e18_per_ohm_m_s": {"a": {"300 K": [5.0, 4.7, 8.7, null], "600 K": [7.7, 7.4, 9.3, null], "900 K": [12, 11, 12, null]}, "c": {"300 K": [6.0, 5.6, 8.3, null], "600 K": [9.3, 8.8, 8.8, null], "900 K": [14, 13, 11, null]}}, "undoped_seebeck_coefficient_microvolt_per_K": {"300 K": -63, "600 K": -93, "900 K": -104}, "undoped_seebeck_coefficient_with_scattering_by_density_of_states_microvolt_per_K": {"300 K": 17, "600 K": 27, "900 K": 23}, "undoped_seebeck_coefficient_by_axis_microvolt_per_K": {"a": {"300 K": -59, "600 K": -81, "900 K": -85}, "c": {"300 K": -70, "600 K": -114, "900 K": -136}}, "undoped_conductivity_over_relaxation_time_1e18_per_ohm_m_s": {"300 K": 5.4, "600 K": 8.3, "900 K": 12}, "undoped_conductivity_over_relaxation_time_by_axis_1e18_per_ohm_m_s": {"a": {"300 K": 5.1, "600 K": 7.8, "900 K": 12}, "c": {"300 K": 6.1, "600 K": 9.3, "900 K": 14}}, "undoped_carriers_of_each_sign_per_cm3": {"300 K": 2.3e+19, "600 K": 3.8e+19, "900 K": 6e+19}, "fermi_level_below_the_valence_band_top_eV": {"300 K": [0.1, 0.11, 0.26, null], "600 K": [0.12, 0.13, 0.25, null], "900 K": [0.15, 0.16, 0.25, null]}, "conductivity_mass_in_electron_masses": {"300 K": [0.29, 0.3, 0.33, null], "600 K": [0.31, 0.32, 0.34, null], "900 K": [0.34, 0.34, 0.36, null]}, "seebeck_mass_in_electron_masses": {"300 K": [0.28, 0.28, 0.3, null], "600 K": [0.29, 0.29, 0.31, null], "900 K": [0.31, 0.31, 0.33, null]}, "highest_power_factor_over_relaxation_time_1e10_W_per_m_K2_s": {"300 K": 1.4, "600 K": 9.3, "900 K": 27}, "doping_at_that_power_factor_per_cm3": {"300 K": 6e+20, "600 K": 6e+20, "900 K": 7e+20}, "seebeck_coefficient_at_that_power_factor_microvolt_per_K": {"300 K": 21, "600 K": 51, "900 K": 82}, "overlap_of_these_bands_eV": 0.14}, "structure": {"cell": {"a": 4.354, "c": 21.33}, "sites": [["Mg", "3a", 0, 0, 0], ["Sn", "3b", 0, 0, 0.5], ["Te", "6c", 0, 0, 0.2569]], "relaxed_in": "r²SCAN+rVV10", "starting_structure": "a calculated one from the Alexandria database"}, "ground_state": {"method": "r²SCAN+rVV10", "program": "dft", "energy_above_hull_meV_per_atom": 54, "magnetic_order": "none"}, "notes_on_the_results": {"notes": ["The undoped crystal's own electrons and holes change the coefficient by 10 μV/K or more up to 10¹⁹ per cm³ at 300 K, up to 10²⁰ at 600 K and up to 10²⁰ at 900 K, and the second set's often at heavier doping and lower temperature too. Those values, of which some even have their sign reversed, hang on the overlap, and on giving electrons and holes the same relaxation time. r²SCAN can close a real gap. HSE06 gives these bands no gap.", "The bands have an overlap of 0.14 eV, against an overlap of 0.09 eV without spin–orbit coupling. A narrow gap or an overlap can change much with the method, and these results with it.", "Within 0.3 eV of their top, the valence bands have maxima at the zone-boundary point k = (0, 0, 1.5) (one valley). Here k is in the reciprocal axes of the conventional cell. Valleys with a barrier of under 15 meV between them count as one.", "If the real crystal has a gap, even HSE06 may leave it too narrow or closed, since the structure was relaxed without one, which can move the bonds that set it.", "The undoped values hang on the overlap, and the coefficient above all on the assumption that electrons and holes have the same relaxation time. At 300, 600 and 900 K the two sets disagree even in its sign, so the bands alone don't settle it.", "A null Seebeck coefficient at one doping is where the Fermi level would lie over 0.5 eV beyond the overlap, which wasn't calculated.", "The highest power factor is sought among the dopings of 10¹⁷ to 10²¹ per cm³ that give the coefficient the carriers' own sign, and leave the Fermi level within 0.5 eV of the overlap. At 300, 600 and 900 K it is still rising at one of those limits. At 300, 600 and 900 K its coefficient is under 100 μV/K in size, so the carriers' own conduction of heat would leave a poor thermoelectric.", "The remaining notes are on the crystal's structure and ground state.", "The ground state's bands, in r²SCAN+rVV10, touch or overlap only slightly, and that functional can close a real gap."]}, "run_times": {"this_property": ["r²SCAN single point, 3 runs (4 atoms): from 8 s (392 k-points) to 12 s (2,048 k-points) on 4 vCPUs (Intel Xeon), summing to 31 s.", "r²SCAN single point with band energies, 2 runs (4 atoms, 500 k-points): 7 s (bands at 8 k-points) and 11 s (bands at 213 k-points) on 4 vCPUs (Intel Xeon).", "r²SCAN single point with band energies (4 atoms, 500 k-points, bands at 663 k-points): 12 s on 16 vCPUs (Intel Xeon).", "r²SCAN+SOC single point with band energies, 4 runs (4 atoms, 500 k-points): from 7 s (bands at 48 k-points) to 53 s (bands at 177 k-points) on 16 vCPUs (Intel Xeon), summing to 1.7 min.", "BoltzTraP2, band interpolation and Boltzmann transport (4 atoms, 2 bands, 636 irreducible k-points): 20 s on 4 vCPUs (AMD EPYC).", "BoltzTraP2, band interpolation and search for valleys (4 atoms, 2 bands, 636 irreducible k-points): 22 s on 4 vCPUs (AMD EPYC).", "Together these used 36 vCPU-minutes."]}}